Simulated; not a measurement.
{"formula": "Sc3MnCu2", "space_group": "P4/mmm", "property": "altermagnetism and spin splitting", "method": {"name": "r²SCAN", "program": "dft", "known_error": "Its classing of a given order agreed with a second analysis for all 137 antiferromagnets in our tests, so it is as sure as the calculated order and structure."}, "notes": ["In the calculated order, spins are opposed in half of the Mn–Mn pairs at 3.24 Å and in all at 4.58 Å. The real crystal's pattern can be another.", "The remaining notes are on the crystal's structure and ground state.", "r²SCAN can give a metal moments that are too large, or that the real one lacks, and can choose the wrong order."], "caution": "The crystal's structure or ground state is in some doubt; see the notes after the results.", "structure": {"cell": {"a": 3.24, "c": 10.16}, "sites": [["Sc", "1a", 0, 0, 0], ["Sc", "2g", 0, 0, 0.3188], ["Mn", "1d", 0.5, 0.5, 0.5], ["Cu", "2h", 0.5, 0.5, 0.1632]], "relaxed_in": "r²SCAN", "starting_structure": "a calculated one from the Alexandria database"}, "values": {"is_altermagnet": false, "largest_spin_moment_within_a_sphere_μB": 3.94}, "ground_state": {"method": "r²SCAN", "program": "dft", "energy_above_hull_meV_per_atom": 35, "magnetic_order": "antiferromagnetic"}, "notes_on_the_results": {"notes": ["It isn't an altermagnet, since a translation takes one spin's atoms to the other's, which makes the two spins' bands the same at every k-point. None of the orders that were searched is one.", "The remaining notes are on the crystal's structure and ground state.", "In its magnetic order, a distortion strains the crystal by up to 1.4%, which is averaged out in the structure that is given."]}}